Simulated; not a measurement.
{"property": "binding of a point defect to a dislocation", "host": "AlAs", "host_structure": "zinc-blende", "dislocation": "30° Shockley partial", "burgers_vector": "1/6⟨112⟩, 2.32 Å long", "line": "⟨110⟩", "glide_plane": "{111}", "core": "Al core", "form": "glide set, with its core atoms paired along the line", "defect": "Ge in place of As", "series": ["Substitutes for As, and its vacancy, at the 30° Shockley partial (Al core) in AlAs, by defect", "Ge in place of As at the dislocations of AlAs, by dislocation"], "definition": "The defect's energy in the perfect crystal less that at its best place found at the core, each over the same cell without it, so that a positive value means attraction. The defect is defined by the atoms added and removed, and may take any shape. The main value has the Fermi level at the middle of each method's own gap, and on each side the charge that HSE06 makes stable there, among those found. The cores' own bands keep their filling.", "cell": "A periodic cell of 576 atoms, 16.1 Å long along the line, has two straight dislocations of opposite sign, joined by a ribbon of intrinsic stacking fault. Each lies 19 Å from the nearest other, and the cell was strained to cancel its mean stress, except along the line. The two cores are chemically unlike, and can carry opposite charges, which shifts each one's electrostatic potential. One dislocation takes the defect.", "method": "Plane-wave PAW DFT in our DFT code, at 0 K, with no vibrations or spin–orbit coupling. Every run has a cutoff of 330 eV (the middle of its fade, and below the program's default for many elements), with our DFT code's larger frozen core for As, and Gaussian smearing of 0.01 eV. r²SCAN relaxed the structures, at its own lattice. The values in HSE06 and a dielectric-dependent r²SCAN hybrid (12.1% exact exchange, which is 1/ε∞ in r²SCAN) are single points on those. Each supercell's energy follows our DFT code's search for lower electronic states, magnetic ones included. The reference is a perfect supercell of 576 atoms with the same length along the line. Forces are under 0.02 eV/Å, at the k-point (¼, ¼, ¼). Charged cells have Kumagai and Oba's correction, with r²SCAN's static permittivity (a mean of 10.3), and the two cells are aligned by the potential at the atoms farthest from the cores. A charge counts only where our own test finds its carriers bound to the defect, and not spread through the cell or along a core. A carrier that only a hybrid's own relaxation would trap is missed.", "search": "At the core the learned potential PET-MAD made 68 relaxations, from unlike sites and from random leaps. At each charge of the main search another learned potential relaxed 48 starts. DFT relaxed 31 structures: the lowest of those and some sites picked for their strain or bonding, and at other charges its own lowest and some with a bond opened. The perfect crystal was searched likewise, with 4 in DFT.", "known_errors": "This kind of calculation missed its small check against measurements. In Si, r²SCAN binds neutral O 44% and neutral B 90% more strongly than measured, and neutral Au 53% more weakly, though measurements average over sites. A weaker check of sites, mostly against images of nitride alloys, passed with 9 of 10: in eight cases in GaN, AlN and diamond (four from one experiment) r²SCAN puts the solute on the observed side of the core, as its size alone would, and in GaN it picks the dislocation that gathers more Al, but not the one that gathers more Mg. Binding energies in other hosts, and the charge levels, are unchecked. In 15 repeats, a cell with 1.8 times the atoms changed r²SCAN's binding by 0.025 eV (3%) on average, and by up to 0.08 eV (20%) for a charged dopant in GaAs. In 5, a longer line changed it by 0.016 eV (1%) on average. In 29 random cases, two searches from different seeds, one twice as wide and neither with exchanges of atoms, gave main values within 0.05 eV in 25. For a vacancy and an interstitial in SiC they differed by 0.6 and 0.7 eV (19 and 66%). In 6 cases the energy at some charge differed by over 0.1 eV, so the other charges and the levels are less sure. On 67 bindings in 14 semiconductors, r²SCAN in VASP differed by 0.024 eV (2%) on average, and at most by 0.18 eV (43%), for Cu in InP. That leaves out five in which VASP ended in another spin state, and those in which it gave no value. In 58 tests of r²SCAN, PBEsol and RPBE on small cells, these settings gave forces within 0.5% of those at 600 eV with the default cores.", "doubts": ["A charged defect's binding here includes the electrostatic potential of a charged line, which depends on the distance to the other core, and in a real crystal on its screening."], "charge": {"at_the_core": 1, "in_the_perfect_crystal": -1}, "binding_energy_eV": {"r²SCAN": 0.34, "HSE06": 0.46, "dielectric-dependent r²SCAN hybrid": 0.44}, "agreement": "All find attraction. They span 0.12 eV, or 29% of their mean size.", "by_charge": {"+3": {"r²SCAN at the core": "4 Al at 2.37–2.66 Å, 0.0 μB, but not stable while the clean core is neutral, so the core itself may hold these carriers", "r²SCAN in the perfect crystal": "not calculated"}, "+2": {"r²SCAN at the core": "4 Al at 2.37–2.66 Å, 1.0 μB, but not stable while the clean core is neutral, so the core itself may hold these carriers", "r²SCAN in the perfect crystal": "not calculated"}, "+1": {"r²SCAN at the core": "4 Al at 2.36–2.54 Å, 0.0 μB", "r²SCAN in the perfect crystal": "leaves holes in a band"}, "0": {"r²SCAN at the core": "4 Al at 2.41–2.48 Å, 1.0 μB", "r²SCAN in the perfect crystal": "4 Al at 2.43–2.52 Å, 1.0 μB", "binding_eV": {"r²SCAN": 0.86, "HSE06": 0.88}}, "−1": {"r²SCAN at the core": "4 Al at 2.41–2.49 Å, 0.0 μB", "r²SCAN in the perfect crystal": "4 Al at 2.41 Å, 0.0 μB", "binding_eV": {"r²SCAN": 0.07, "HSE06": 0.08}}}, "charge_levels": {"about": "Transitions between the charges that count, in eV above the perfect crystal's valence edge, so with no shallow, hydrogen-like ones. HSE06 has only the charges that r²SCAN makes stable, or nearly so, in or near its gap, at the core or in the crystal. The core's are given only within the window in which the clean core stays neutral, as judged by the clean array's bands and by opening a bond to trap two carriers.", "r²SCAN": {"crystal's_gap": 1.81, "in_the_perfect_crystal": {"0/−1": 0.24}, "window": [0.69, 1.4], "at_the_core": {"+1/−1": 1.04}, "binding_eV_with_the_Fermi_level_at_the_window's_ends": [0.77, 0.07]}, "HSE06": {"crystal's_gap": 2.09, "in_the_perfect_crystal": {"0/−1": 0.37}, "window": [0.86, 1.83], "at_the_core": {"+1/−1": 1.23}, "binding_eV_with_the_Fermi_level_at_the_window's_ends": [0.83, 0.08]}}, "by_place": {"about": "r²SCAN's binding at each unlike place that it relaxed, with the charge −1 there and in the perfect crystal. It leaves out 2 where the defect didn't hold that charge or the other dislocation changed, which may be lower.", "columns": ["x from the core's middle (Å)", "y", "the clean site's volume (% over the crystal's)", "nearest atoms", "binding (eV)"], "rows": [[-0.4, -3.6, 4.3, "4 Al at 2.41–2.49 Å", 0.07], [-0.4, -3.7, 5.1, "4 Al at 2.41–2.48 Å", 0.04], [8.8, -10.4, 0.0, "4 Al at 2.41–2.42 Å", 0.02, "between the dislocations"], [2.0, -0.4, 8.7, "4 Al at 2.41–2.46 Å", -0.14], [-1.0, 6.2, -2.2, "4 Al at 2.39–2.40 Å", -0.22], [2.3, -0.5, 0.3, "4 Al at 2.41–2.43 Å", -0.24], [-2.1, -0.5, -0.8, "4 Al at 2.40–2.42 Å", -0.29]]}, "structures_in_r²SCAN": {"about": "Of the main states. Atoms are given in Å from the guest, with z along the line, and at the core y normal to {111}. The crystal's nearest neighbours are 2.46 Å apart. A Löwdin charge depends on its basis, and suits only a comparison of the two places.", "clean_core": {"period_ang": 8.03, "in_8.03_ang_of_line": {"rings_of_3_4_5_or_7_atoms": {"5": 3}, "atoms_without_their_four_usual_neighbours": {"Al bonded to 1 Al and 3 As": 2}}, "shortest_and_longest_bonds_ang": {"Al–As": [2.41, 2.56], "Al–Al": [2.59, 2.59]}, "least_and_greatest_bond_angle_deg": [87, 128]}, "at_the_core": {"ang_from_the_core's_middle": 2.2, "side": "away from the extra half-plane (stretched)", "clean_site's_Voronoi_volume_percent_over_the_crystal's": 0.3, "clean_site's_neighbours": {"Al": 4}, "electron's_potential_energy_at_the_clean_site_over_the_far_atoms'_eV": 0.3, "nearest_atoms": "4 Al at 2.36–2.54 Å", "ang_off_its_site": 0.27, "host_atoms_that_moved_over_0.3_bonds": 0, "Lowdin_charge_e": -0.51, "moment_added_to_the_cell_muB": 0.0, "charge_correction_eV": 0.07, "atoms": ["Ge 0.00 0.00 0.00", "Al -2.02 1.10 0.54", "Al 1.26 0.89 -1.88", "Al -0.23 -2.43 -0.25", "Al 1.09 0.89 2.11", "As 0.95 -3.26 1.78", "Al -1.92 1.07 -3.28", "As 0.10 0.00 -3.96", "As 1.43 3.35 -1.62", "As 3.42 0.03 2.08", "As 3.53 0.01 -1.97", "As -2.01 3.49 0.66", "As 0.96 -3.29 -2.25", "As -0.08 0.08 4.15", "As -2.59 -3.22 -0.63", "Al 0.33 4.20 0.43", "As -4.11 0.03 1.05", "As 1.39 3.33 2.42"]}, "in_the_perfect_crystal": {"nearest_atoms": "4 Al at 2.41 Å", "ang_off_its_site": 0.0, "host_atoms_that_moved_over_0.3_bonds": 0, "Lowdin_charge_e": -0.53, "moment_added_to_the_cell_muB": 0.0, "charge_correction_eV": 0.07, "atoms": ["Ge 0.00 0.00 0.00", "Al -1.14 0.80 -1.97", "Al -1.14 0.80 1.97", "Al 2.28 0.80 0.00", "Al 0.00 -2.41 0.00", "As -0.01 0.00 -4.02", "As -0.01 0.01 4.02", "As 2.33 3.28 0.00", "As 3.49 0.01 -2.00", "As -2.32 -3.29 0.00", "As -1.17 3.28 -2.02", "As 1.16 -3.30 2.01", "As -3.48 0.01 2.02", "As 3.49 0.01 2.01", "As 1.16 -3.30 -2.00", "As -3.48 0.01 -2.02", "As -1.17 3.28 2.02"]}}, "run_times": ["r²SCAN relaxation of the host alone in the dipole's cell, with a search for lower electronic states, in our DFT code (576 atoms): 28 s on one H100.", "a search of a defect's sites and shapes, with the learned potential PET-MAD, 2 runs (576 atoms): 153 to 266 s each on 16 vCPUs (AMD EPYC 9755).", "r²SCAN relaxation of the defect in the dipole's cell, with a search for lower electronic states, in our DFT code, 31 runs (576 atoms): 28 to 76 s each on one H100.", "relaxations with a learned potential, and not DFT, 8 runs (576 atoms): 2 to 12 s each on one shared H100.", "r²SCAN relaxation of the host after the guest has left, in the dipole's cell, with a search for lower electronic states, in our DFT code, 2 runs (576 atoms): 44 to 49 s each on one H100.", "HSE06 single point of the defect in the dipole's cell, with a search for lower electronic states, in our DFT code, 5 runs (576 atoms): 49 to 58 s each on one H100.", "HSE06 single point of the host alone in the dipole's cell, with a search for lower electronic states, in our DFT code (576 atoms): 48 s on one H100.", "r²SCAN relaxation of carriers that the clean core traps, in the dipole's cell, with a search for lower electronic states, in our DFT code, 2 runs (576 atoms): 27 to 141 s each on one H100.", "HSE06 single point of carriers that the clean core traps, in the dipole's cell, with a search for lower electronic states, in our DFT code (576 atoms): 49 s on one H100.", "dielectric-dependent r²SCAN hybrid single point of the defect in the dipole's cell, with a search for lower electronic states, in our DFT code (576 atoms): 81 s on one H100.", "dielectric-dependent r²SCAN hybrid single point of the host alone in the dipole's cell, with a search for lower electronic states, in our DFT code (576 atoms): 67 s on one H100.", "r²SCAN relaxation of the host alone in the perfect supercell, with a search for lower electronic states, in our DFT code (576 atoms): 24 s on one H100.", "r²SCAN relaxation of the defect in the perfect supercell, with a search for lower electronic states, in our DFT code, 4 runs (576 atoms): 29 to 121 s each on one H100.", "HSE06 single point of the defect in the perfect supercell, with a search for lower electronic states, in our DFT code, 2 runs (576 atoms): 50 to 62 s each on one H100.", "HSE06 single point of the host alone in the perfect supercell, with a search for lower electronic states, in our DFT code (576 atoms): 50 s on one H100.", "dielectric-dependent r²SCAN hybrid single point of the defect in the perfect supercell, with a search for lower electronic states, in our DFT code (576 atoms): 80 s on one H100.", "dielectric-dependent r²SCAN hybrid single point of the host alone in the perfect supercell, with a search for lower electronic states, in our DFT code (576 atoms): 72 s on one H100."]}